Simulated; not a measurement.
{"material": "NiZn on AlGaN₂(10-10)", "family": "contacts to nitride semiconductors", "design": {"semiconductor": "AlGaN2", "face": "(10-10)", "contact": "NiZn"}, "name": "NiZn on AlGaN₂(10-10)", "semiconductor": "AlGaN2", "semiconductor_face": "(10-10)", "contact": "NiZn", "contact_structure": "relaxed from COD 1538139", "contact_space_group": "P4/mmm", "spin": "none, so any magnetic order is left out", "terminating_element": null, "segregated_element": null, "method": "Periodic cells of alternating semiconductor and contact, each with two interfaces and its own orientation of the contact, which takes the strain. The learned potential PET-MAD chose each cell's endings and arrangement. Our DFT code then relaxed all but the semiconductor's middle in r²SCAN (PAW, 480 eV). A barrier joins r²SCAN's Fermi level to the bulk's HSE06 band edges through the electrostatic potential in that middle, with spin–orbit coupling in the valence edge. It is the named face's, and the interface energy is the mean of that face's and the opposite one's. The interface energy is against the bulk semiconductor and the strained contact, whose strain energy is the learned potential's, at the chemical potentials given, which are in the middle of any range that is left free, and against the pure element for any added atoms. That with no reservoir has each cell at the potentials that favour it least, of those that the two crystals allow with the difference between the two mixed elements held as given. A relaxation has settled once its forces are under 0.12 eV/Å and the next step promises under 0.03 eV, or once they are under 0.35 eV/Å and two steps have gained under 0.03 eV.", "check_against_measurements": {"summary": "This method failed its comparison with measurements on such contacts. Against published electron barriers of 13 contacts on GaN and AlN, it was 1.16 eV off (root mean square), though studies of n-type and p-type layers differ by more than that among themselves. Within one study, the difference between two contacts was 1.00 eV off, which is worse than the 0.42 eV of predicting none. AlGaN₂, BN, most compounds and interface energies are unchecked. That comparison came before the search was made to favour stoichiometric faces, and a rerun of most of its cases was still worse than predicting none. The calculated gaps of GaN and AlN are 3.15 and 5.61 eV, against a measured 3.43 (Liu et al., MRS Proceedings) and 6.02 (Physical Review B 82, 075208, 2010). So these values are this method's, and aren't known to be a real contact's.", "properties": {}}, "notes": ["this face is nonpolar, but the ordered crystal's two sides differ, so the barrier is one side's, and is rough, as the potential's slope in the semiconductor's middle is followed in a straight line to the face", "every interface is clean and at 0 K; the search lets the outer 3 to 4 Å of each crystal mix, which for a reactive metal can take up most or all of the contact, as that may be only 11 Å thick", "the search is short and can miss the lowest arrangement, and the barriers have no image lowering or band bending", "the k-mesh is shifted to leave out the zone's centre, so states at a band's very edge aren't sampled; a negative barrier means that the Fermi level lies in the band, and its size is rough", "VASP supplied the band edges' small steps from the k-mesh to the true extrema, and the spin–orbit shift", "the two mixed elements' chemical potentials differ as the energies of formation of AlN and GaN do, or as nearly as the contact allows", "in choosing the cells, any more or less N than a stoichiometric face has was priced at whichever end of the semiconductor's range of chemical potentials favours it least", "AlGaN₂ is an ordered crystal, which stands for the alloy with equal parts"], "electron_barrier_eV": 2.04, "hole_barrier_eV": 2.14, "hse06_band_gap_eV": 4.18, "interface_energy_J_per_m2": 2.02, "interface_energy_with_no_reservoir_J_per_m2": 2.25, "values_are": "means over the cells", "cells_without_a_result": 0, "barrier_standard_error_eV": 0.14, "barrier_standard_error_is": "from the 0.27 eV by which such a contact's cells usually scatter", "chemical_potentials_against_the_elements_eV": {"Al": -2.6, "Ga": -0.65, "N": -0.65, "Ni": -0.25, "Zn": -0.25}, "cells": [{"contact_face": "(001)", "contact_strains_percent": [-0.2, -4.8], "area_angstrom2": 48.1, "formula": "Al27Ga27N54Ni28Zn35", "electron_barrier_eV": 2.04, "hole_barrier_eV": 2.14, "interface_energy_J_per_m2": 1.97, "rough_electron_barrier_at_the_opposite_face_eV": 1.68, "k_mesh": [4, 4, 1], "largest_force_eV_per_angstrom": 0.091, "relaxation_settled": true, "thickest_mixed_layer_angstrom": 0.0, "contact_atoms": 63, "contact_atoms_over_3.6_angstrom_from_the_semiconductors": 49, "structure_from_the_learned_potential": {"lattice_angstrom": [[3.145, 5.098, 0.0], [-6.291, 5.098, 0.0], [3.395, -0.405, 40.252]], "species": ["Ni", "Ni", "Ni", "Ni", "Ni", "Ni", "Ni", "Zn", "Zn", "Zn", "Zn", "Zn", "Zn", "Zn", "N", "N", "N", "Al", "Al", "Al", "Ga", "Ga", "Ga", "N", "N", "N", "N", "N", "N", "Al", "Al", "Al", "N", "N", "N", "Ga", "Ga", "Ga", "Al", "N", "Al", "N", "Al", "N", "Ga", "N", "Ga", "N", "Ga", "N", "Al", "N", "Al", "N", "Al", "N", "Ga", "N", "Ga", "N", "Ga", "N", "Al", "N", "Al", "N", "Al", "N", "Ga", "N", "Ga", "N", "Ga", "N", "Al", "N", "Al", "N", "Al", "N", "Ga", "N", "Ga", "N", "Ga", "N", "Al", "N", "Al", "N", "Al", "N", "Ga", "N", "Ga", "N", "Ga", "N", "Al", "Al", "Al", "N", "N", "N", "N", "Ga", "Ga", "N", "N", "Ga", "Al", "N", "Al", "N", "Al", "N", "Ga", "N", "N", "N", "Ga", "Ga", "Zn", "Zn", "Zn", "Zn", "Zn", "Zn", "Zn", "Ni", "Ni", "Ni", "Ni", "Ni", "Ni", "Ni", "Zn", "Zn", "Zn", "Zn", "Zn", "Zn", "Zn", "Ni", "Ni", "Ni", "Ni", "Ni", "Ni", "Ni", "Zn", "Zn", "Zn", "Zn", "Zn", "Zn", "Zn", "Ni", "Ni", "Ni", "Ni", "Ni", "Ni", "Ni", "Zn", "Zn", "Zn", "Zn", "Zn", "Zn", "Zn"], "cartesian_positions_angstrom": [[-2.793, 4.652, -15.198], [-0.491, 6.249, -15.187], [0.892, 3.926, -15.161], [-4.144, 6.961, -15.159], [-0.062, 0.359, -15.119], [-1.425, 2.534, -15.129], [-1.835, 8.346, -15.121], [-0.925, 4.405, -13.67], [-4.552, 5.175, -13.594], [-2.352, 6.447, -13.594], [1.273, 5.754, -13.586], [-3.569, 8.656, -13.41], [-3.21, 2.874, -13.363], [0.272, 2.205, -13.316], [-0.003, 3.145, -11.432], [-3.167, 8.334, -11.387], [-3.147, 3.208, -11.381], [-3.138, 5.063, -11.259], [0.017, 5.02, -11.245], [-3.124, 10.18, -11.213], [-1.578, 7.65, -10.504], [-1.581, 2.54, -10.489], [-4.709, 7.653, -10.467], [-1.556, 5.68, -10.427], [1.575, 5.679, -10.409], [-4.7, 5.696, -10.392], [-1.579, 8.299, -8.665], [-1.572, 3.206, -8.663], [1.568, 3.209, -8.644], [-1.57, 5.098, -8.586], [-4.713, 5.091, -8.571], [1.574, 5.095, -8.57], [-0.0, 5.68, -7.71], [0.002, 0.581, -7.707], [-3.141, 5.677, -7.708], [-0.002, 7.645, -7.732], [-0.004, 2.546, -7.724], [-3.145, 7.642, -7.724], [-3.144, 5.104, -5.885], [-3.146, 3.21, -5.916], [0.001, 0.007, -5.883], [-3.145, 8.308, -5.912], [-0.0, 5.106, -5.886], [-0.001, 3.212, -5.911], [-1.573, 7.647, -4.994], [-1.573, 5.681, -4.994], [1.573, 2.55, -4.994], [-4.718, 5.681, -4.994], [-1.573, 2.55, -4.994], [1.573, 5.681, -4.994], [-1.573, 5.109, -3.178], [-1.573, 3.217, -3.178], [-4.718, 5.109, -3.178], [-1.573, 8.314, -3.178], [1.573, 5.109, -3.178], [1.573, 3.217, -3.178], [-3.145, 2.55, -2.27], [0.0, 5.681, -2.27], [-3.145, 7.647, -2.27], [-3.145, 5.681, -2.27], [0.0, 2.55, -2.27], [0.0, 0.584, -2.27], [0.0, 5.109, -0.454], [0.0, 3.217, -0.454], [-3.145, 5.109, -0.454], [-3.145, 3.217, -0.454], [0.0, 0.012, -0.454], [-3.145, 8.314, -0.454], [-1.573, 2.55, 0.454], [1.573, 5.681, 0.454], [-1.573, 7.647, 0.454], [-1.573, 5.681, 0.454], [1.573, 2.55, 0.454], [-4.718, 5.681, 0.454], [1.573, 5.109, 2.27], [1.573, 3.217, 2.27], [-1.573, 5.109, 2.27], [-1.573, 3.217, 2.27], [-4.718, 5.109, 2.27], [-1.573, 8.314, 2.27], [0.0, 2.55, 3.178], [0.0, 0.584, 3.178], [-3.145, 2.55, 3.178], [0.0, 5.681, 3.178], [-3.145, 7.647, 3.178], [-3.145, 5.681, 3.178], [0.0, 0.012, 4.994], [-3.145, 8.314, 4.994], [0.0, 5.109, 4.994], [0.0, 3.217, 4.994], [-3.145, 5.109, 4.994], [-3.145, 3.217, 4.994], [1.574, 2.549, 5.889], [-4.719, 5.684, 5.907], [-1.572, 2.55, 5.889], [1.572, 5.685, 5.903], [-1.573, 7.649, 5.891], [-1.574, 5.686, 5.904], [1.574, 5.108, 7.712], [-1.575, 5.11, 7.714], [-4.718, 5.111, 7.721], [1.578, 3.214, 7.715], [-1.571, 3.216, 7.717], [-1.573, 8.314, 7.719], [-0.002, 5.684, 8.618], [0.007, 2.538, 8.593], [0.0, 7.639, 8.593], [-0.005, 0.581, 8.632], [-3.143, 5.681, 8.634], [-3.143, 7.642, 8.609], [0.008, 5.117, 10.433], [0.026, 3.229, 10.424], [-3.151, 5.1, 10.454], [-3.15, 3.21, 10.445], [-3.151, 10.212, 10.461], [-3.13, 8.314, 10.456], [-1.548, 2.554, 11.271], [-4.72, 5.696, 11.3], [1.555, 5.727, 11.309], [-1.57, 5.634, 11.34], [-1.564, 7.593, 11.331], [-4.704, 7.626, 11.335], [-1.296, 4.745, 13.26], [-4.766, 5.381, 13.296], [1.169, 6.038, 13.348], [-3.428, 3.167, 13.567], [-3.897, 8.959, 13.584], [0.182, 2.592, 13.58], [-2.483, 6.916, 13.67], [-0.241, 0.664, 15.082], [-1.618, 2.867, 15.076], [-2.983, 5.041, 15.093], [-0.65, 6.437, 15.13], [0.589, 4.378, 15.131], [-2.038, 8.766, 15.165], [-4.35, 7.157, 15.17], [-2.492, 6.87, 16.774], [-3.877, 9.046, 16.782], [1.116, 6.154, 16.8], [-3.396, 3.217, 16.794], [-4.758, 5.41, 16.83], [0.167, 2.503, 16.791], [-1.187, 4.669, 16.8], [-2.065, 8.678, 18.444], [-0.264, 0.673, 18.456], [-1.61, 2.86, 18.471], [-2.956, 5.046, 18.455], [-4.303, 7.235, 18.448], [0.634, 4.318, 18.445], [-0.706, 6.498, 18.443], [-2.505, 6.868, 20.109], [-3.856, 9.05, 20.112], [1.084, 6.134, 20.117], [-3.413, 3.222, 20.108], [-4.758, 5.408, 20.111], [0.193, 2.497, 20.114], [-1.154, 4.684, 20.115], [-2.054, 8.682, 21.779], [-0.264, 0.667, 21.775], [-1.61, 2.857, 21.766], [-2.958, 5.043, 21.755], [-4.302, 7.23, 21.771], [0.644, 4.319, 21.779], [-0.713, 6.503, 21.779], [-2.528, 6.853, 23.422], [-3.837, 9.054, 23.448], [1.071, 6.132, 23.441], [-3.377, 3.238, 23.424], [-4.745, 5.4, 23.432], [0.188, 2.493, 23.397], [-1.174, 4.685, 23.432]]}, "structure_relaxed_in_r2scan": {"lattice_angstrom": [[3.145, 5.098, 0.0], [-6.291, 5.098, 0.0], [3.378, -0.414, 40.292]], "species": ["Ni", "Ni", "Ni", "Ni", "Ni", "Ni", "Ni", "Zn", "Zn", "Zn", "Zn", "Zn", "Zn", "Zn", "N", "N", "N", "Al", "Al", "Al", "Ga", "Ga", "Ga", "N", "N", "N", "N", "N", "N", "Al", "Al", "Al", "N", "N", "N", "Ga", "Ga", "Ga", "Al", "N", "Al", "N", "Al", "N", "Ga", "N", "Ga", "N", "Ga", "N", "Al", "N", "Al", "N", "Al", "N", "Ga", "N", "Ga", "N", "Ga", "N", "Al", "N", "Al", "N", "Al", "N", "Ga", "N", "Ga", "N", "Ga", "N", "Al", "N", "Al", "N", "Al", "N", "Ga", "N", "Ga", "N", "Ga", "N", "Al", "N", "Al", "N", "Al", "N", "Ga", "N", "Ga", "N", "Ga", "N", "Al", "Al", "Al", "N", "N", "N", "N", "Ga", "Ga", "N", "N", "Ga", "Al", "N", "Al", "N", "Al", "N", "Ga", "N", "N", "N", "Ga", "Ga", "Zn", "Zn", "Zn", "Zn", "Zn", "Zn", "Zn", "Ni", "Ni", "Ni", "Ni", "Ni", "Ni", "Ni", "Zn", "Zn", "Zn", "Zn", "Zn", "Zn", "Zn", "Ni", "Ni", "Ni", "Ni", "Ni", "Ni", "Ni", "Zn", "Zn", "Zn", "Zn", "Zn", "Zn", "Zn", "Ni", "Ni", "Ni", "Ni", "Ni", "Ni", "Ni", "Zn", "Zn", "Zn", "Zn", "Zn", "Zn", "Zn"], "cartesian_positions_angstrom": [[-2.788, 4.677, -15.229], [-0.485, 6.286, -15.209], [0.909, 3.951, -15.189], [-4.148, 6.999, -15.188], [-0.058, 0.385, -15.104], [-1.426, 2.559, -15.147], [-1.824, 8.382, -15.142], [-0.913, 4.454, -13.73], [-4.535, 5.222, -13.614], [-2.355, 6.466, -13.647], [1.262, 5.766, -13.599], [-3.539, 8.676, -13.417], [-3.198, 2.918, -13.39], [0.259, 2.245, -13.332], [0.006, 3.144, -11.402], [-3.169, 8.374, -11.367], [-3.148, 3.221, -11.384], [-3.144, 5.084, -11.288], [0.023, 5.03, -11.279], [-3.129, 10.218, -11.218], [-1.581, 7.66, -10.525], [-1.585, 2.548, -10.497], [-4.703, 7.665, -10.468], [-1.558, 5.684, -10.432], [1.566, 5.686, -10.39], [-4.696, 5.708, -10.378], [-1.578, 8.298, -8.656], [-1.573, 3.209, -8.649], [1.571, 3.211, -8.623], [-1.571, 5.103, -8.609], [-4.713, 5.094, -8.585], [1.571, 5.1, -8.58], [-0.004, 5.682, -7.705], [0.002, 0.582, -7.7], [-3.14, 5.678, -7.704], [-0.003, 7.647, -7.738], [-0.005, 2.547, -7.727], [-3.142, 7.643, -7.728], [-3.144, 5.103, -5.894], [-3.146, 3.208, -5.91], [0.0, 0.006, -5.891], [-3.144, 8.307, -5.904], [-0.002, 5.106, -5.894], [-0.001, 3.211, -5.904], [-1.573, 7.647, -4.994], [-1.573, 5.681, -4.994], [1.573, 2.55, -4.994], [-4.718, 5.681, -4.994], [-1.573, 2.55, -4.994], [1.573, 5.681, -4.994], [-1.573, 5.109, -3.178], [-1.573, 3.217, -3.178], [-4.718, 5.109, -3.178], [-1.573, 8.314, -3.178], [1.573, 5.109, -3.178], [1.573, 3.217, -3.178], [-3.145, 2.55, -2.27], [0.0, 5.681, -2.27], [-3.145, 7.647, -2.27], [-3.145, 5.681, -2.27], [0.0, 2.55, -2.27], [0.0, 0.584, -2.27], [0.0, 5.109, -0.454], [0.0, 3.217, -0.454], [-3.145, 5.109, -0.454], [-3.145, 3.217, -0.454], [0.0, 0.012, -0.454], [-3.145, 8.314, -0.454], [-1.573, 2.55, 0.454], [1.573, 5.681, 0.454], [-1.573, 7.647, 0.454], [-1.573, 5.681, 0.454], [1.573, 2.55, 0.454], [-4.718, 5.681, 0.454], [1.573, 5.109, 2.27], [1.573, 3.217, 2.27], [-1.573, 5.109, 2.27], [-1.573, 3.217, 2.27], [-4.718, 5.109, 2.27], [-1.573, 8.314, 2.27], [0.0, 2.55, 3.178], [0.0, 0.584, 3.178], [-3.145, 2.55, 3.178], [0.0, 5.681, 3.178], [-3.145, 7.647, 3.178], [-3.145, 5.681, 3.178], [0.0, 0.012, 4.994], [-3.145, 8.314, 4.994], [0.0, 5.109, 4.994], [0.0, 3.217, 4.994], [-3.145, 5.109, 4.994], [-3.145, 3.217, 4.994], [1.576, 2.548, 5.901], [-4.718, 5.684, 5.898], [-1.572, 2.549, 5.899], [1.574, 5.685, 5.893], [-1.574, 7.647, 5.902], [-1.574, 5.686, 5.893], [1.578, 5.107, 7.713], [-1.574, 5.11, 7.715], [-4.718, 5.109, 7.723], [1.584, 3.211, 7.713], [-1.567, 3.214, 7.711], [-1.573, 8.312, 7.716], [0.002, 5.687, 8.593], [0.011, 2.536, 8.604], [0.002, 7.638, 8.603], [-0.001, 0.58, 8.621], [-3.144, 5.684, 8.619], [-3.141, 7.643, 8.634], [0.016, 5.125, 10.422], [0.038, 3.239, 10.403], [-3.152, 5.103, 10.452], [-3.15, 3.214, 10.423], [-3.146, 10.22, 10.473], [-3.121, 8.317, 10.461], [-1.541, 2.582, 11.279], [-4.714, 5.705, 11.3], [1.557, 5.754, 11.284], [-1.56, 5.622, 11.303], [-1.549, 7.588, 11.362], [-4.702, 7.648, 11.367], [-1.324, 4.749, 13.239], [-4.772, 5.399, 13.307], [1.178, 6.042, 13.338], [-3.462, 3.166, 13.557], [-3.919, 8.966, 13.615], [0.184, 2.615, 13.575], [-2.476, 6.943, 13.698], [-0.245, 0.68, 15.085], [-1.636, 2.875, 15.036], [-2.994, 5.048, 15.089], [-0.645, 6.44, 15.133], [0.568, 4.396, 15.141], [-2.052, 8.786, 15.169], [-4.355, 7.165, 15.172], [-2.487, 6.888, 16.77], [-3.901, 9.052, 16.782], [1.121, 6.178, 16.807], [-3.406, 3.22, 16.783], [-4.765, 5.422, 16.841], [0.153, 2.52, 16.777], [-1.211, 4.668, 16.8], [-2.079, 8.696, 18.445], [-0.272, 0.687, 18.455], [-1.618, 2.877, 18.478], [-2.965, 5.064, 18.451], [-4.311, 7.243, 18.445], [0.615, 4.337, 18.445], [-0.712, 6.499, 18.441], [-2.515, 6.88, 20.106], [-3.867, 9.063, 20.115], [1.072, 6.149, 20.128], [-3.424, 3.234, 20.099], [-4.77, 5.419, 20.13], [0.184, 2.512, 20.11], [-1.165, 4.698, 20.139], [-2.063, 8.69, 21.795], [-0.278, 0.685, 21.787], [-1.623, 2.869, 21.786], [-2.969, 5.058, 21.761], [-4.311, 7.25, 21.784], [0.637, 4.332, 21.793], [-0.729, 6.531, 21.795], [-2.556, 6.853, 23.436], [-3.835, 9.078, 23.464], [1.048, 6.142, 23.459], [-3.377, 3.267, 23.434], [-4.753, 5.414, 23.457], [0.178, 2.507, 23.397], [-1.186, 4.711, 23.454]]}}, {"contact_face": "(110)", "contact_strains_percent": [4.2, 1.3], "area_angstrom2": 64.1, "formula": "Al36Ga36N72Ni32Zn36", "electron_barrier_eV": 2.04, "hole_barrier_eV": 2.15, "interface_energy_J_per_m2": 2.05, "rough_electron_barrier_at_the_opposite_face_eV": 1.81, "k_mesh": [6, 2, 1], "largest_force_eV_per_angstrom": 0.088, "relaxation_settled": true, "thickest_mixed_layer_angstrom": 0.0, "contact_atoms": 68, "contact_atoms_over_3.6_angstrom_from_the_semiconductors": 50, "structure_from_the_learned_potential": {"lattice_angstrom": [[0.0, 5.098, 0.0], [-12.582, 0.0, 0.0], [-4.837, -0.23, 37.988]], "species": ["Ni", "Zn", "Ni", "Zn", "Zn", "Ni", "Zn", "Ni", "Zn", "Ni", "Ni", "Ni", "Zn", "Zn", "Ni", "Zn", "Zn", "Zn", "Ni", "N", "N", "N", "N", "Al", "Al", "Al", "Al", "Ga", "Ga", "N", "Ga", "Ga", "N", "N", "N", "N", "N", "Al", "N", "N", "Al", "Al", "Al", "N", "N", "Ga", "Ga", "N", "N", "Ga", "Ga", "Al", "N", "Al", "N", "Al", "N", "Al", "N", "Ga", "N", "Ga", "N", "Ga", "N", "Ga", "N", "Al", "N", "Al", "N", "Al", "N", "Al", "N", "Ga", "N", "Ga", "N", "Ga", "N", "Ga", "N", "Al", "N", "Al", "N", "Al", "N", "Al", "N", "Ga", "N", "Ga", "N", "Ga", "N", "Ga", "N", "Al", "N", "Al", "N", "Al", "N", "Al", "N", "Ga", "N", "Ga", "N", "Ga", "N", "Ga", "N", "Al", "N", "Al", "N", "Al", "N", "Al", "N", "Ga", "N", "Ga", "N", "Ga", "N", "Ga", "N", "Al", "Al", "Al", "N", "N", "Al", "N", "N", "N", "Ga", "N", "Ga", "Ga", "N", "N", "Ga", "Al", "N", "N", "Al", "Al", "N", "Al", "N", "N", "N", "Ga", "N", "Ga", "Ga", "Ga", "N", "Zn", "Zn", "Zn", "Zn", "Ni", "Ni", "Zn", "Ni", "Zn", "Ni", "Zn", "Ni", "Zn", "Zn", "Ni", "Ni", "Ni", "Zn", "Zn", "Ni", "Zn", "Ni", "Zn", "Ni", "Zn", "Ni", "Zn", "Ni", "Zn", "Ni", "Zn", "Ni", "Zn", "Ni", "Zn", "Ni", "Zn", "Ni", "Zn", "Ni", "Zn", "Ni", "Zn", "Ni", "Zn", "Ni", "Zn", "Ni", "Zn"], "cartesian_positions_angstrom": [[-0.3, 1.376, -15.321], [-5.415, 4.964, -15.281], [-2.941, 4.501, -15.315], [-10.355, 0.919, -15.219], [-2.792, 1.985, -15.258], [-10.629, 3.378, -15.194], [-0.517, 3.861, -15.237], [-5.274, 2.461, -15.172], [-7.926, 2.883, -15.107], [-7.876, 0.362, -15.118], [-11.791, 5.052, -13.605], [-4.064, 0.762, -13.544], [-1.624, 0.473, -13.498], [-9.265, 4.304, -13.464], [-6.515, 4.044, -13.348], [-6.538, 1.512, -13.311], [-3.856, 3.308, -13.268], [-12.026, 2.44, -13.216], [-9.283, 1.779, -13.174], [-9.426, 3.196, -11.481], [-6.301, 3.187, -11.453], [-12.537, 3.2, -11.413], [-3.181, 3.226, -11.368], [-12.544, 5.072, -11.285], [-3.181, 5.092, -11.282], [-9.446, 5.12, -11.192], [-6.288, 5.044, -11.18], [-1.573, 2.562, -10.555], [-7.867, 2.557, -10.509], [-1.567, 0.591, -10.473], [-4.731, 2.547, -10.48], [-10.987, 2.56, -10.467], [-4.729, 0.596, -10.382], [-7.858, 0.591, -10.366], [-11.011, 0.597, -10.361], [-1.57, 3.205, -8.696], [-7.866, 3.206, -8.661], [-1.571, 5.1, -8.622], [-4.733, 3.206, -8.649], [-10.998, 3.21, -8.641], [-4.715, 5.095, -8.568], [-7.862, 5.096, -8.556], [-11.013, 5.099, -8.557], [-3.135, 0.582, -7.718], [-0.013, 0.582, -7.711], [-3.139, 2.55, -7.745], [-0.01, 2.549, -7.74], [-9.437, 0.582, -7.69], [-6.288, 0.58, -7.692], [-6.296, 2.544, -7.723], [-9.431, 2.544, -7.72], [-6.29, 0.006, -5.879], [-6.293, 3.21, -5.909], [-3.141, 0.008, -5.893], [-3.144, 3.209, -5.922], [-12.586, 0.008, -5.89], [-12.583, 3.21, -5.919], [-9.436, 0.006, -5.878], [-9.435, 3.211, -5.908], [-7.864, 2.55, -4.994], [-7.864, 0.584, -4.994], [-4.718, 2.55, -4.994], [-4.718, 0.584, -4.994], [-1.573, 2.55, -4.994], [-1.573, 0.584, -4.994], [-11.009, 2.55, -4.994], [-11.009, 0.584, -4.994], [-4.718, 0.012, -3.178], [-4.718, 3.217, -3.178], [-1.573, 0.012, -3.178], [-1.573, 3.217, -3.178], [-11.009, 0.012, -3.178], [-11.009, 3.217, -3.178], [-7.864, 0.012, -3.178], [-7.864, 3.217, -3.178], [-6.291, 2.55, -2.27], [-6.291, 0.584, -2.27], [-3.145, 2.55, -2.27], [-3.145, 0.584, -2.27], [-12.582, 2.55, -2.27], [-12.582, 0.584, -2.27], [-9.436, 2.55, -2.27], [-9.436, 0.584, -2.27], [-3.145, 0.012, -0.454], [-3.145, 3.217, -0.454], [-12.582, 0.012, -0.454], [-12.582, 3.217, -0.454], [-9.436, 0.012, -0.454], [-9.436, 3.217, -0.454], [-6.291, 0.012, -0.454], [-6.291, 3.217, -0.454], [-4.718, 2.55, 0.454], [-4.718, 0.584, 0.454], [-1.573, 2.55, 0.454], [-1.573, 0.584, 0.454], [-11.009, 2.55, 0.454], [-11.009, 0.584, 0.454], [-7.864, 2.55, 0.454], [-7.864, 0.584, 0.454], [-1.573, 0.012, 2.27], [-1.573, 3.217, 2.27], [-11.009, 0.012, 2.27], [-11.009, 3.217, 2.27], [-7.864, 0.012, 2.27], [-7.864, 3.217, 2.27], [-4.718, 0.012, 2.27], [-4.718, 3.217, 2.27], [-3.145, 2.55, 3.178], [-3.145, 0.584, 3.178], [-12.582, 2.55, 3.178], [-12.582, 0.584, 3.178], [-9.436, 2.55, 3.178], [-9.436, 0.584, 3.178], [-6.291, 2.55, 3.178], [-6.291, 0.584, 3.178], [-12.582, 0.012, 4.994], [-12.582, 3.217, 4.994], [-9.436, 0.012, 4.994], [-9.436, 3.217, 4.994], [-6.291, 0.012, 4.994], [-6.291, 3.217, 4.994], [-3.145, 0.012, 4.994], [-3.145, 3.217, 4.994], [-1.572, 2.551, 5.9], [-1.573, 0.586, 5.907], [-11.007, 2.554, 5.905], [-11.011, 0.588, 5.91], [-7.869, 2.551, 5.89], [-7.867, 0.59, 5.893], [-4.714, 2.549, 5.888], [-4.714, 0.588, 5.896], [-7.878, 5.115, 7.702], [-4.702, 5.108, 7.705], [-1.567, 5.107, 7.723], [-4.706, 3.215, 7.707], [-7.88, 3.222, 7.708], [-11.012, 5.117, 7.73], [-1.574, 3.212, 7.727], [-11.005, 3.221, 7.734], [-6.289, 0.591, 8.57], [-6.296, 2.543, 8.559], [-9.44, 0.593, 8.636], [-12.578, 2.548, 8.62], [-3.148, 2.539, 8.619], [-3.132, 0.577, 8.643], [-0.009, 0.588, 8.647], [-9.432, 2.556, 8.642], [-6.293, 5.111, 10.363], [-6.297, 3.232, 10.363], [-0.012, 3.229, 10.447], [-9.44, 5.14, 10.472], [-3.136, 5.093, 10.468], [-3.167, 3.198, 10.467], [-12.573, 5.122, 10.476], [-9.41, 3.243, 10.489], [-7.836, 0.627, 11.25], [-4.73, 0.579, 11.245], [-4.799, 2.523, 11.311], [-11.014, 0.643, 11.308], [-1.58, 2.519, 11.317], [-7.799, 2.561, 11.356], [-11.004, 2.6, 11.371], [-1.57, 0.545, 11.432], [-4.927, 5.066, 13.11], [-7.575, 0.146, 13.128], [-1.396, 4.418, 13.241], [-11.409, 0.871, 13.291], [-1.418, 1.843, 13.538], [-6.466, 2.884, 13.539], [-9.079, 3.104, 13.586], [-11.547, 3.451, 13.611], [-3.894, 2.465, 13.647], [-0.168, 0.101, 15.237], [-2.732, 0.677, 15.241], [-5.3, 1.212, 15.242], [-10.233, 4.702, 15.283], [-7.781, 1.642, 15.29], [-7.706, 4.237, 15.331], [-2.514, 3.289, 15.361], [-10.346, 2.09, 15.378], [-5.164, 3.834, 15.374], [-0.185, 2.616, 15.431], [-11.48, 3.662, 17.21], [-11.565, 1.076, 17.225], [-9.026, 0.62, 17.17], [-8.995, 3.176, 17.156], [-3.864, 4.788, 17.181], [-3.952, 2.224, 17.115], [-1.484, 1.674, 17.238], [-1.357, 4.28, 17.228], [-6.476, 2.719, 17.149], [-6.46, 0.182, 17.167], [-10.263, 2.156, 19.032], [-10.256, 4.71, 19.069], [-7.725, 4.223, 19.0], [-7.739, 1.672, 18.994], [-2.668, 3.211, 19.03], [-2.686, 0.655, 19.094], [-0.179, 0.132, 19.151], [-0.174, 2.683, 19.07], [-5.197, 1.201, 18.994], [-5.18, 3.752, 18.995], [-8.966, 0.676, 20.878], [-8.995, 3.204, 20.852], [-6.466, 2.706, 20.814], [-6.458, 0.16, 20.845], [-1.388, 1.666, 20.936], [-1.462, 4.184, 20.996], [-11.546, 3.701, 20.946], [-11.467, 1.19, 20.974], [-3.956, 4.718, 20.924], [-3.94, 2.187, 20.842]]}, "structure_relaxed_in_r2scan": {"lattice_angstrom": [[0.0, 5.098, 0.0], [-12.582, 0.0, 0.0], [-4.857, -0.241, 38.007]], "species": ["Ni", "Zn", "Ni", "Zn", "Zn", "Ni", "Zn", "Ni", "Zn", "Ni", "Ni", "Ni", "Zn", "Zn", "Ni", "Zn", "Zn", "Zn", "Ni", "N", "N", "N", "N", "Al", "Al", "Al", "Al", "Ga", "Ga", "N", "Ga", "Ga", "N", "N", "N", "N", "N", "Al", "N", "N", "Al", "Al", "Al", "N", "N", "Ga", "Ga", "N", "N", "Ga", "Ga", "Al", "N", "Al", "N", "Al", "N", "Al", "N", "Ga", "N", "Ga", "N", "Ga", "N", "Ga", "N", "Al", "N", "Al", "N", "Al", "N", "Al", "N", "Ga", "N", "Ga", "N", "Ga", "N", "Ga", "N", "Al", "N", "Al", "N", "Al", "N", "Al", "N", "Ga", "N", "Ga", "N", "Ga", "N", "Ga", "N", "Al", "N", "Al", "N", "Al", "N", "Al", "N", "Ga", "N", "Ga", "N", "Ga", "N", "Ga", "N", "Al", "N", "Al", "N", "Al", "N", "Al", "N", "Ga", "N", "Ga", "N", "Ga", "N", "Ga", "N", "Al", "Al", "Al", "N", "N", "Al", "N", "N", "N", "Ga", "N", "Ga", "Ga", "N", "N", "Ga", "Al", "N", "N", "Al", "Al", "N", "Al", "N", "N", "N", "Ga", "N", "Ga", "Ga", "Ga", "N", "Zn", "Zn", "Zn", "Zn", "Ni", "Ni", "Zn", "Ni", "Zn", "Ni", "Zn", "Ni", "Zn", "Zn", "Ni", "Ni", "Ni", "Zn", "Zn", "Ni", "Zn", "Ni", "Zn", "Ni", "Zn", "Ni", "Zn", "Ni", "Zn", "Ni", "Zn", "Ni", "Zn", "Ni", "Zn", "Ni", "Zn", "Ni", "Zn", "Ni", "Zn", "Ni", "Zn", "Ni", "Zn", "Ni", "Zn", "Ni", "Zn"], "cartesian_positions_angstrom": [[-0.268, 1.419, -15.334], [-5.412, 4.919, -15.305], [-2.92, 4.482, -15.324], [-10.329, 0.934, -15.275], [-2.776, 1.982, -15.283], [-10.604, 3.39, -15.221], [-0.47, 3.895, -15.26], [-5.256, 2.43, -15.195], [-7.914, 2.865, -15.09], [-7.879, 0.329, -15.176], [-11.757, 5.146, -13.633], [-4.033, 0.713, -13.593], [-1.599, 0.47, -13.537], [-9.268, 4.321, -13.488], [-6.422, 3.959, -13.328], [-6.531, 1.409, -13.396], [-3.845, 3.255, -13.27], [-11.992, 2.535, -13.224], [-9.371, 1.794, -13.193], [-9.432, 3.193, -11.479], [-6.302, 3.238, -11.404], [-12.543, 3.2, -11.393], [-3.19, 3.241, -11.362], [-12.539, 5.072, -11.306], [-3.19, 5.108, -11.305], [-9.456, 5.138, -11.214], [-6.289, 5.085, -11.186], [-1.581, 2.562, -10.56], [-7.872, 2.576, -10.517], [-1.57, 0.592, -10.479], [-4.738, 2.571, -10.47], [-10.988, 2.563, -10.467], [-4.725, 0.618, -10.37], [-7.869, 0.607, -10.366], [-11.017, 0.598, -10.354], [-1.573, 3.205, -8.691], [-7.87, 3.213, -8.654], [-1.574, 5.101, -8.636], [-4.731, 3.217, -8.63], [-11.0, 3.212, -8.633], [-4.716, 5.106, -8.574], [-7.867, 5.105, -8.566], [-11.016, 5.101, -8.564], [-3.133, 0.586, -7.715], [-0.017, 0.583, -7.71], [-3.139, 2.553, -7.745], [-0.012, 2.548, -7.744], [-9.44, 0.586, -7.687], [-6.292, 0.588, -7.691], [-6.299, 2.551, -7.724], [-9.432, 2.547, -7.72], [-6.291, 0.007, -5.884], [-6.294, 3.212, -5.905], [-3.141, 0.008, -5.898], [-3.144, 3.209, -5.918], [-12.587, 0.007, -5.895], [-12.583, 3.208, -5.918], [-9.436, 0.006, -5.882], [-9.435, 3.211, -5.904], [-7.864, 2.55, -4.994], [-7.864, 0.584, -4.994], [-4.718, 2.55, -4.994], [-4.718, 0.584, -4.994], [-1.573, 2.55, -4.994], [-1.573, 0.584, -4.994], [-11.009, 2.55, -4.994], [-11.009, 0.584, -4.994], [-4.718, 0.012, -3.178], [-4.718, 3.217, -3.178], [-1.573, 0.012, -3.178], [-1.573, 3.217, -3.178], [-11.009, 0.012, -3.178], [-11.009, 3.217, -3.178], [-7.864, 0.012, -3.178], [-7.864, 3.217, -3.178], [-6.291, 2.55, -2.27], [-6.291, 0.584, -2.27], [-3.145, 2.55, -2.27], [-3.145, 0.584, -2.27], [-12.582, 2.55, -2.27], [-12.582, 0.584, -2.27], [-9.436, 2.55, -2.27], [-9.436, 0.584, -2.27], [-3.145, 0.012, -0.454], [-3.145, 3.217, -0.454], [-12.582, 0.012, -0.454], [-12.582, 3.217, -0.454], [-9.436, 0.012, -0.454], [-9.436, 3.217, -0.454], [-6.291, 0.012, -0.454], [-6.291, 3.217, -0.454], [-4.718, 2.55, 0.454], [-4.718, 0.584, 0.454], [-1.573, 2.55, 0.454], [-1.573, 0.584, 0.454], [-11.009, 2.55, 0.454], [-11.009, 0.584, 0.454], [-7.864, 2.55, 0.454], [-7.864, 0.584, 0.454], [-1.573, 0.012, 2.27], [-1.573, 3.217, 2.27], [-11.009, 0.012, 2.27], [-11.009, 3.217, 2.27], [-7.864, 0.012, 2.27], [-7.864, 3.217, 2.27], [-4.718, 0.012, 2.27], [-4.718, 3.217, 2.27], [-3.145, 2.55, 3.178], [-3.145, 0.584, 3.178], [-12.582, 2.55, 3.178], [-12.582, 0.584, 3.178], [-9.436, 2.55, 3.178], [-9.436, 0.584, 3.178], [-6.291, 2.55, 3.178], [-6.291, 0.584, 3.178], [-12.582, 0.012, 4.994], [-12.582, 3.217, 4.994], [-9.436, 0.012, 4.994], [-9.436, 3.217, 4.994], [-6.291, 0.012, 4.994], [-6.291, 3.217, 4.994], [-3.145, 0.012, 4.994], [-3.145, 3.217, 4.994], [-1.573, 2.551, 5.904], [-1.573, 0.588, 5.903], [-11.006, 2.555, 5.908], [-11.01, 0.59, 5.908], [-7.869, 2.551, 5.895], [-7.867, 0.591, 5.892], [-4.715, 2.549, 5.892], [-4.713, 0.589, 5.895], [-7.877, 5.118, 7.705], [-4.705, 5.111, 7.707], [-1.57, 5.112, 7.72], [-4.707, 3.217, 7.706], [-7.88, 3.224, 7.709], [-11.01, 5.123, 7.731], [-1.576, 3.217, 7.726], [-11.001, 3.226, 7.732], [-6.29, 0.598, 8.568], [-6.296, 2.548, 8.57], [-9.437, 0.602, 8.633], [-12.576, 2.556, 8.621], [-3.15, 2.545, 8.628], [-3.134, 0.585, 8.636], [-0.009, 0.599, 8.631], [-9.432, 2.56, 8.654], [-6.294, 5.124, 10.368], [-6.295, 3.243, 10.362], [-0.011, 3.249, 10.433], [-9.443, 5.156, 10.478], [-3.138, 5.11, 10.47], [-3.168, 3.212, 10.466], [-12.575, 5.141, 10.466], [-9.41, 3.259, 10.49], [-7.835, 0.64, 11.256], [-4.731, 0.594, 11.244], [-4.801, 2.546, 11.341], [-11.02, 0.674, 11.287], [-1.578, 2.535, 11.316], [-7.794, 2.577, 11.375], [-11.008, 2.627, 11.39], [-1.567, 0.567, 11.415], [-4.917, 5.03, 13.108], [-7.534, 0.151, 13.139], [-1.364, 4.414, 13.237], [-11.426, 0.838, 13.272], [-1.423, 1.851, 13.534], [-6.478, 2.891, 13.56], [-9.061, 3.105, 13.588], [-11.514, 3.418, 13.636], [-3.929, 2.438, 13.657], [-0.163, 0.089, 15.233], [-2.745, 0.667, 15.218], [-5.333, 1.188, 15.25], [-10.222, 4.709, 15.282], [-7.796, 1.622, 15.286], [-7.692, 4.226, 15.337], [-2.524, 3.294, 15.341], [-10.346, 2.078, 15.353], [-5.146, 3.826, 15.379], [-0.194, 2.602, 15.422], [-11.484, 3.655, 17.192], [-11.556, 1.066, 17.213], [-9.02, 0.609, 17.179], [-9.008, 3.155, 17.149], [-3.857, 4.782, 17.185], [-3.949, 2.212, 17.097], [-1.486, 1.654, 17.214], [-1.357, 4.269, 17.208], [-6.482, 2.7, 17.126], [-6.463, 0.162, 17.18], [-10.266, 2.134, 19.038], [-10.262, 4.681, 19.062], [-7.733, 4.209, 19.002], [-7.731, 1.664, 18.998], [-2.669, 3.207, 19.011], [-2.674, 0.658, 19.086], [-0.177, 0.114, 19.138], [-0.176, 2.664, 19.043], [-5.188, 1.192, 18.988], [-5.191, 3.738, 18.985], [-8.973, 0.647, 20.873], [-8.994, 3.179, 20.858], [-6.461, 2.706, 20.821], [-6.459, 0.157, 20.855], [-1.366, 1.666, 20.925], [-1.474, 4.166, 20.976], [-11.566, 3.662, 20.937], [-11.468, 1.159, 20.976], [-3.961, 4.726, 20.896], [-3.936, 2.193, 20.832]]}}, {"contact_face": "(100)", "contact_strains_percent": [-1.6, -5.2], "area_angstrom2": 32.1, "formula": "Al18Ga18N36Ni16Zn20", "electron_barrier_eV": 2.04, "hole_barrier_eV": 2.14, "interface_energy_J_per_m2": 1.93, "rough_electron_barrier_at_the_opposite_face_eV": 1.72, "k_mesh": [6, 6, 1], "largest_force_eV_per_angstrom": 0.017, "relaxation_settled": true, "thickest_mixed_layer_angstrom": 0.0, "contact_atoms": 36, "contact_atoms_over_3.6_angstrom_from_the_semiconductors": 28, "structure_from_the_learned_potential": {"lattice_angstrom": [[3.145, 5.098, 0.0], [-3.145, 5.098, 0.0], [-1.564, 2.459, 38.443]], "species": ["Zn", "Zn", "Zn", "Zn", "Ni", "Ni", "Ni", "Ni", "Zn", "Zn", "Zn", "Zn", "N", "N", "Al", "Al", "Ga", "Ga", "N", "N", "N", "N", "Al", "Al", "N", "N", "Ga", "Ga", "Al", "N", "Al", "N", "Ga", "N", "Ga", "N", "Al", "N", "Al", "N", "Ga", "N", "Ga", "N", "Al", "N", "Al", "N", "Ga", "N", "Ga", "N", "Al", "N", "Al", "N", "Ga", "N", "Ga", "N", "Al", "N", "Al", "N", "Ga", "N", "Ga", "N", "Al", "Al", "N", "N", "N", "N", "Ga", "Ga", "Al", "Al", "N", "N", "N", "N", "Ga", "Ga", "Zn", "Zn", "Zn", "Zn", "Ni", "Ni", "Ni", "Ni", "Zn", "Zn", "Zn", "Zn", "Ni", "Ni", "Ni", "Ni", "Zn", "Zn", "Zn", "Zn", "Ni", "Ni", "Ni", "Ni"], "cartesian_positions_angstrom": [[-0.011, 3.074, -16.454], [-0.011, 8.171, -16.454], [-0.011, 5.624, -16.425], [-0.011, 0.527, -16.425], [1.561, 4.289, -15.038], [-1.584, 4.289, -15.038], [1.562, 6.954, -15.026], [-1.584, 6.954, -15.025], [-0.011, 0.526, -13.78], [-0.011, 5.623, -13.78], [-0.004, 8.142, -13.376], [-0.004, 3.045, -13.376], [-0.0, 8.3, -11.36], [-0.0, 3.202, -11.361], [0.0, 10.139, -11.203], [0.0, 5.041, -11.203], [-1.573, 7.642, -10.487], [1.572, 7.642, -10.487], [1.573, 5.687, -10.417], [-1.573, 5.687, -10.417], [1.572, 3.204, -8.653], [-1.573, 3.204, -8.653], [-1.572, 5.093, -8.576], [1.573, 5.093, -8.576], [-0.0, 0.581, -7.711], [-0.0, 5.678, -7.711], [-0.0, 2.548, -7.726], [-0.0, 7.645, -7.726], [0.0, 5.104, -5.885], [-0.0, 3.211, -5.912], [0.0, 0.007, -5.885], [-0.0, 8.308, -5.912], [-1.573, 2.55, -4.994], [1.573, 5.681, -4.994], [1.573, 2.55, -4.994], [-1.573, 5.681, -4.994], [1.573, 5.109, -3.178], [1.573, 3.217, -3.178], [-1.573, 5.109, -3.178], [-1.573, 3.217, -3.178], [0.0, 2.55, -2.27], [0.0, 0.584, -2.27], [0.0, 7.647, -2.27], [0.0, 5.681, -2.27], [0.0, 0.012, -0.454], [0.0, 8.314, -0.454], [0.0, 5.109, -0.454], [0.0, 3.217, -0.454], [1.573, 2.55, 0.454], [-1.573, 5.681, 0.454], [-1.573, 2.55, 0.454], [1.573, 5.681, 0.454], [-1.573, 5.109, 2.27], [-1.573, 3.217, 2.27], [1.573, 5.109, 2.27], [1.573, 3.217, 2.27], [0.0, 7.647, 3.178], [0.0, 5.681, 3.178], [0.0, 2.55, 3.178], [0.0, 0.584, 3.178], [0.0, 5.109, 4.994], [0.0, 3.217, 4.994], [0.0, 0.012, 4.994], [0.0, 8.314, 4.994], [-1.572, 2.55, 5.891], [1.572, 5.685, 5.903], [1.573, 2.55, 5.891], [-1.573, 5.685, 5.903], [1.573, 5.111, 7.714], [-1.572, 5.111, 7.714], [1.573, 3.217, 7.719], [-1.573, 3.217, 7.719], [-0.0, 0.584, 8.624], [-0.0, 5.681, 8.624], [0.0, 7.64, 8.6], [0.0, 2.542, 8.6], [0.001, 10.208, 10.448], [0.001, 5.11, 10.448], [0.0, 8.32, 10.451], [0.0, 3.222, 10.451], [-1.573, 5.693, 11.289], [1.572, 5.693, 11.289], [1.573, 7.611, 11.287], [-1.572, 7.611, 11.287], [-1.574, 5.502, 13.31], [1.572, 5.503, 13.31], [1.568, 2.99, 13.763], [-1.577, 2.99, 13.763], [-0.004, 9.427, 14.999], [-0.004, 4.329, 14.999], [-0.005, 6.745, 15.013], [-0.005, 1.647, 15.013], [-1.576, 2.99, 16.397], [1.57, 2.99, 16.397], [1.569, 5.536, 16.434], [-1.576, 5.536, 16.434], [-0.004, 6.812, 17.82], [-0.004, 9.354, 17.822], [-0.004, 1.715, 17.82], [-0.003, 4.257, 17.822], [1.57, 5.535, 19.21], [-1.575, 2.985, 19.21], [-1.575, 5.535, 19.21], [1.57, 2.985, 19.21], [-0.003, 6.81, 20.6], [-0.002, 9.353, 20.598], [-0.003, 1.712, 20.6], [-0.002, 4.256, 20.598]]}, "structure_relaxed_in_r2scan": {"lattice_angstrom": [[3.145, 5.098, 0.0], [-3.145, 5.098, 0.0], [-1.57, 2.427, 38.447]], "species": ["Zn", "Zn", "Zn", "Zn", "Ni", "Ni", "Ni", "Ni", "Zn", "Zn", "Zn", "Zn", "N", "N", "Al", "Al", "Ga", "Ga", "N", "N", "N", "N", "Al", "Al", "N", "N", "Ga", "Ga", "Al", "N", "Al", "N", "Ga", "N", "Ga", "N", "Al", "N", "Al", "N", "Ga", "N", "Ga", "N", "Al", "N", "Al", "N", "Ga", "N", "Ga", "N", "Al", "N", "Al", "N", "Ga", "N", "Ga", "N", "Al", "N", "Al", "N", "Ga", "N", "Ga", "N", "Al", "Al", "N", "N", "N", "N", "Ga", "Ga", "Al", "Al", "N", "N", "N", "N", "Ga", "Ga", "Zn", "Zn", "Zn", "Zn", "Ni", "Ni", "Ni", "Ni", "Zn", "Zn", "Zn", "Zn", "Ni", "Ni", "Ni", "Ni", "Zn", "Zn", "Zn", "Zn", "Ni", "Ni", "Ni", "Ni"], "cartesian_positions_angstrom": [[-0.004, 3.147, -16.447], [-0.004, 8.244, -16.447], [-0.004, 5.695, -16.408], [-0.004, 0.597, -16.408], [1.569, 4.364, -15.013], [-1.577, 4.364, -15.013], [1.569, 7.029, -15.016], [-1.576, 7.029, -15.016], [-0.004, 0.605, -13.738], [-0.004, 5.702, -13.738], [-0.002, 8.221, -13.374], [-0.002, 3.124, -13.374], [-0.001, 8.32, -11.347], [-0.001, 3.222, -11.347], [-0.0, 10.164, -11.233], [-0.0, 5.067, -11.233], [-1.573, 7.65, -10.493], [1.572, 7.65, -10.493], [1.572, 5.693, -10.411], [-1.573, 5.693, -10.411], [1.572, 3.205, -8.641], [-1.573, 3.205, -8.641], [-1.573, 5.096, -8.592], [1.572, 5.096, -8.592], [-0.0, 0.581, -7.707], [-0.0, 5.679, -7.707], [-0.0, 2.547, -7.73], [-0.0, 7.644, -7.73], [-0.0, 5.104, -5.893], [-0.0, 3.209, -5.907], [-0.0, 0.006, -5.893], [-0.0, 8.307, -5.907], [-1.573, 2.55, -4.994], [1.573, 5.681, -4.994], [1.573, 2.55, -4.994], [-1.573, 5.681, -4.994], [1.573, 5.109, -3.178], [1.573, 3.217, -3.178], [-1.573, 5.109, -3.178], [-1.573, 3.217, -3.178], [0.0, 2.55, -2.27], [0.0, 0.584, -2.27], [0.0, 7.647, -2.27], [0.0, 5.681, -2.27], [0.0, 0.012, -0.454], [0.0, 8.314, -0.454], [0.0, 5.109, -0.454], [0.0, 3.217, -0.454], [1.573, 2.55, 0.454], [-1.573, 5.681, 0.454], [-1.573, 2.55, 0.454], [1.573, 5.681, 0.454], [-1.573, 5.109, 2.27], [-1.573, 3.217, 2.27], [1.573, 5.109, 2.27], [1.573, 3.217, 2.27], [0.0, 7.647, 3.178], [0.0, 5.681, 3.178], [0.0, 2.55, 3.178], [0.0, 0.584, 3.178], [0.0, 5.109, 4.994], [0.0, 3.217, 4.994], [0.0, 0.012, 4.994], [0.0, 8.314, 4.994], [-1.573, 2.548, 5.9], [1.573, 5.684, 5.896], [1.573, 2.548, 5.9], [-1.573, 5.684, 5.896], [1.572, 5.108, 7.716], [-1.573, 5.108, 7.716], [1.572, 3.212, 7.717], [-1.573, 3.212, 7.717], [-0.0, 0.584, 8.61], [-0.0, 5.682, 8.61], [-0.0, 7.635, 8.614], [-0.0, 2.537, 8.614], [-0.0, 10.211, 10.446], [-0.0, 5.114, 10.446], [-0.0, 8.324, 10.439], [-0.0, 3.226, 10.439], [-1.573, 5.705, 11.266], [1.572, 5.705, 11.266], [1.572, 7.628, 11.304], [-1.573, 7.628, 11.304], [-1.574, 5.55, 13.293], [1.572, 5.55, 13.293], [1.571, 3.038, 13.73], [-1.574, 3.038, 13.73], [-0.002, 9.471, 14.986], [-0.002, 4.374, 14.986], [-0.002, 6.788, 14.99], [-0.002, 1.69, 14.99], [-1.574, 3.029, 16.377], [1.571, 3.029, 16.377], [1.571, 5.578, 16.425], [-1.574, 5.578, 16.425], [-0.002, 6.858, 17.81], [-0.002, 9.389, 17.811], [-0.002, 1.76, 17.81], [-0.002, 4.292, 17.811], [1.571, 5.573, 19.21], [-1.574, 3.024, 19.211], [-1.574, 5.573, 19.21], [1.571, 3.024, 19.211], [-0.002, 6.854, 20.61], [-0.002, 9.389, 20.608], [-0.002, 1.756, 20.61], [-0.002, 4.292, 20.608]]}}, {"contact_face": "(101)", "contact_strains_percent": [0.4, -5.2], "area_angstrom2": 64.1, "formula": "Al36Ga36N72Ni36Zn43", "electron_barrier_eV": 2.04, "hole_barrier_eV": 2.14, "interface_energy_J_per_m2": 2.15, "rough_electron_barrier_at_the_opposite_face_eV": 1.82, "k_mesh": [6, 2, 1], "largest_force_eV_per_angstrom": 0.109, "relaxation_settled": true, "thickest_mixed_layer_angstrom": 0.0, "contact_atoms": 79, "contact_atoms_over_3.6_angstrom_from_the_semiconductors": 60, "structure_from_the_learned_potential": {"lattice_angstrom": [[0.0, 5.098, 0.0], [-12.582, 0.0, 0.0], [-6.243, -1.172, 39.372]], "species": ["Ni", "Zn", "Zn", "Zn", "Zn", "Zn", "Ni", "Ni", "Ni", "Zn", "Ni", "Ni", "Ni", "Zn", "Zn", "Ni", "Zn", "Ni", "Zn", "Zn", "Ni", "Ni", "Zn", "Zn", "N", "N", "N", "N", "Al", "Al", "Al", "Al", "Ga", "N", "Ga", "Ga", "N", "N", "Ga", "N", "N", "Al", "N", "N", "Al", "Al", "N", "Al", "N", "N", "Ga", "Ga", "N", "N", "Ga", "Ga", "Al", "N", "Al", "N", "Al", "N", "Al", "N", "Ga", "N", "Ga", "N", "Ga", "N", "Ga", "N", "Al", "N", "Al", "N", "Al", "N", "Al", "N", "Ga", "N", "Ga", "N", "Ga", "N", "Ga", "N", "Al", "N", "Al", "N", "Al", "N", "Al", "N", "Ga", "N", "Ga", "N", "Ga", "N", "Ga", "N", "Al", "N", "Al", "N", "Al", "N", "Al", "N", "Ga", "N", "Ga", "N", "Ga", "N", "Ga", "N", "Al", "N", "Al", "N", "Al", "N", "Al", "N", "Ga", "N", "Ga", "N", "Ga", "N", "Ga", "N", "Al", "Al", "Al", "N", "Al", "N", "N", "N", "Ga", "N", "Ga", "N", "Ga", "N", "Ga", "N", "N", "N", "Al", "Al", "N", "Al", "Al", "N", "N", "N", "Ga", "Ga", "N", "Ga", "N", "Ga", "Ni", "Zn", "Zn", "Zn", "Zn", "Zn", "Zn", "Zn", "Zn", "Zn", "Zn", "Zn", "Zn", "Ni", "Ni", "Ni", "Ni", "Ni", "Ni", "Ni", "Zn", "Ni", "Zn", "Ni", "Zn", "Ni", "Zn", "Ni", "Zn", "Ni", "Zn", "Ni", "Zn", "Ni", "Zn", "Ni", "Zn", "Ni", "Zn", "Ni", "Zn", "Ni", "Zn", "Ni", "Zn", "Ni", "Zn", "Ni", "Zn", "Ni", "Zn", "Ni", "Zn", "Ni", "Zn"], "cartesian_positions_angstrom": [[-4.464, 0.582, -15.748], [-2.368, 4.375, -15.686], [-10.739, 4.39, -15.618], [-6.56, 4.387, -15.675], [-2.356, 1.88, -15.666], [-6.539, 1.864, -15.675], [-0.278, 0.582, -15.617], [-8.662, 0.597, -15.644], [-4.449, 3.113, -15.69], [-10.734, 1.847, -15.574], [-8.616, 3.089, -15.554], [-0.256, 3.1, -15.514], [-2.883, 0.583, -13.706], [-4.912, 4.424, -13.671], [-9.049, 4.414, -13.617], [-7.0, 0.594, -13.648], [-0.84, 4.421, -13.582], [-11.238, 0.536, -13.522], [-4.922, 1.806, -13.561], [-0.804, 1.784, -13.4], [-6.933, 3.122, -13.389], [-2.913, 3.114, -13.391], [-9.084, 1.842, -13.319], [-11.301, 3.116, -13.15], [-6.325, 3.212, -11.452], [-9.466, 3.202, -11.406], [-3.114, 3.218, -11.416], [-12.542, 3.228, -11.36], [-3.111, 5.096, -11.344], [-6.34, 5.09, -11.338], [-12.523, 5.105, -11.22], [-9.494, 5.08, -11.217], [-4.721, 2.555, -10.55], [-4.728, 0.583, -10.487], [-7.868, 2.551, -10.496], [-1.566, 2.557, -10.483], [-1.549, 0.598, -10.419], [-7.894, 0.59, -10.42], [-10.999, 2.552, -10.386], [-11.003, 0.607, -10.318], [-4.722, 3.207, -8.704], [-4.72, 5.103, -8.648], [-7.868, 3.208, -8.661], [-1.569, 3.212, -8.653], [-1.576, 5.103, -8.598], [-7.862, 5.1, -8.596], [-11.005, 3.215, -8.588], [-11.008, 5.1, -8.523], [-3.157, 0.583, -7.732], [-6.283, 0.582, -7.731], [-3.157, 2.553, -7.749], [-6.282, 2.551, -7.748], [-0.013, 0.584, -7.689], [-9.423, 0.583, -7.687], [-0.015, 2.547, -7.706], [-9.418, 2.546, -7.704], [-6.287, 0.009, -5.904], [-6.29, 3.208, -5.924], [-3.148, 0.01, -5.905], [-3.148, 3.209, -5.924], [-12.586, 0.007, -5.878], [-12.584, 3.213, -5.899], [-9.431, 0.006, -5.877], [-9.434, 3.213, -5.899], [-7.864, 2.55, -4.994], [-7.864, 0.584, -4.994], [-4.718, 2.55, -4.994], [-4.718, 0.584, -4.994], [-1.573, 2.55, -4.994], [-1.573, 0.584, -4.994], [-11.009, 2.55, -4.994], [-11.009, 0.584, -4.994], [-4.718, 0.012, -3.178], [-4.718, 3.217, -3.178], [-1.573, 0.012, -3.178], [-1.573, 3.217, -3.178], [-11.009, 0.012, -3.178], [-11.009, 3.217, -3.178], [-7.864, 0.012, -3.178], [-7.864, 3.217, -3.178], [-6.291, 2.55, -2.27], [-6.291, 0.584, -2.27], [-3.145, 2.55, -2.27], [-3.145, 0.584, -2.27], [-12.582, 2.55, -2.27], [-12.582, 0.584, -2.27], [-9.436, 2.55, -2.27], [-9.436, 0.584, -2.27], [-3.145, 0.012, -0.454], [-3.145, 3.217, -0.454], [-12.582, 0.012, -0.454], [-12.582, 3.217, -0.454], [-9.436, 0.012, -0.454], [-9.436, 3.217, -0.454], [-6.291, 0.012, -0.454], [-6.291, 3.217, -0.454], [-4.718, 2.55, 0.454], [-4.718, 0.584, 0.454], [-1.573, 2.55, 0.454], [-1.573, 0.584, 0.454], [-11.009, 2.55, 0.454], [-11.009, 0.584, 0.454], [-7.864, 2.55, 0.454], [-7.864, 0.584, 0.454], [-1.573, 0.012, 2.27], [-1.573, 3.217, 2.27], [-11.009, 0.012, 2.27], [-11.009, 3.217, 2.27], [-7.864, 0.012, 2.27], [-7.864, 3.217, 2.27], [-4.718, 0.012, 2.27], [-4.718, 3.217, 2.27], [-3.145, 2.55, 3.178], [-3.145, 0.584, 3.178], [-12.582, 2.55, 3.178], [-12.582, 0.584, 3.178], [-9.436, 2.55, 3.178], [-9.436, 0.584, 3.178], [-6.291, 2.55, 3.178], [-6.291, 0.584, 3.178], [-12.582, 0.012, 4.994], [-12.582, 3.217, 4.994], [-9.436, 0.012, 4.994], [-9.436, 3.217, 4.994], [-6.291, 0.012, 4.994], [-6.291, 3.217, 4.994], [-3.145, 0.012, 4.994], [-3.145, 3.217, 4.994], [-1.573, 2.55, 5.896], [-1.574, 0.587, 5.908], [-11.009, 2.548, 5.882], [-11.01, 0.588, 5.895], [-7.863, 2.55, 5.894], [-7.863, 0.587, 5.905], [-4.718, 2.553, 5.903], [-4.718, 0.587, 5.915], [-11.009, 5.11, 7.7], [-7.863, 5.112, 7.718], [-1.572, 5.112, 7.722], [-11.01, 3.219, 7.694], [-4.716, 5.116, 7.732], [-7.864, 3.217, 7.717], [-1.573, 3.216, 7.72], [-4.716, 3.217, 7.736], [-12.568, 2.544, 8.589], [-9.445, 0.588, 8.611], [-9.449, 2.543, 8.587], [-12.574, 0.588, 8.618], [-6.298, 2.546, 8.613], [-6.295, 0.586, 8.643], [-3.139, 2.546, 8.619], [-3.14, 0.584, 8.651], [-9.464, 3.229, 10.402], [-12.558, 3.228, 10.406], [-9.458, 5.12, 10.429], [-12.557, 5.119, 10.438], [-6.312, 3.227, 10.46], [-6.3, 5.116, 10.474], [-3.134, 5.115, 10.484], [-3.125, 3.226, 10.472], [-4.719, 0.605, 11.308], [-7.886, 0.613, 11.289], [-1.538, 2.533, 11.273], [-7.898, 2.538, 11.274], [-1.549, 0.61, 11.308], [-4.722, 2.55, 11.325], [-11.007, 0.614, 11.36], [-11.008, 2.581, 11.408], [-10.966, 4.71, 13.064], [-8.471, 0.615, 13.21], [-0.988, 0.626, 13.24], [-4.744, 0.618, 13.307], [-0.262, 3.187, 13.438], [-9.117, 3.166, 13.442], [-4.822, 3.202, 13.616], [-2.64, 3.225, 15.289], [-11.015, 3.26, 15.244], [-11.031, 0.724, 15.246], [-2.659, 0.668, 15.334], [-6.844, 3.224, 15.309], [-6.8, 0.67, 15.317], [-8.91, 4.55, 15.357], [-0.538, 4.542, 15.375], [-0.565, 1.91, 15.409], [-8.879, 1.894, 15.41], [-4.727, 4.53, 15.496], [-4.728, 1.901, 15.53], [-3.068, 4.498, 17.479], [-5.183, 0.67, 17.591], [-11.453, 4.51, 17.401], [-0.982, 0.676, 17.498], [-7.265, 4.502, 17.433], [-9.372, 0.676, 17.468], [-3.063, 1.953, 17.472], [-5.18, 3.226, 17.55], [-11.45, 1.963, 17.363], [-0.977, 3.233, 17.451], [-7.252, 1.947, 17.447], [-9.363, 3.231, 17.419], [-1.408, 4.495, 19.569], [-3.499, 0.68, 19.581], [-9.79, 4.497, 19.522], [-11.885, 0.685, 19.497], [-5.611, 4.495, 19.644], [-7.692, 0.677, 19.534], [-1.408, 1.959, 19.568], [-3.505, 3.224, 19.581], [-9.792, 1.958, 19.513], [-11.887, 3.228, 19.491], [-5.608, 1.953, 19.644], [-7.694, 3.228, 19.529], [-12.352, 4.5, 21.588], [-1.865, 0.68, 21.654], [-8.158, 4.502, 21.622], [-10.252, 0.683, 21.586], [-3.972, 4.502, 21.662], [-6.069, 0.683, 21.714], [-12.349, 1.955, 21.596], [-1.875, 3.222, 21.672], [-8.159, 1.951, 21.599], [-10.254, 3.222, 21.591], [-3.962, 1.942, 21.696], [-6.072, 3.216, 21.72]]}, "structure_relaxed_in_r2scan": {"lattice_angstrom": [[0.0, 5.098, 0.0], [-12.582, 0.0, 0.0], [-6.231, -1.19, 39.44]], "species": ["Ni", "Zn", "Zn", "Zn", "Zn", "Zn", "Ni", "Ni", "Ni", "Zn", "Ni", "Ni", "Ni", "Zn", "Zn", "Ni", "Zn", "Ni", "Zn", "Zn", "Ni", "Ni", "Zn", "Zn", "N", "N", "N", "N", "Al", "Al", "Al", "Al", "Ga", "N", "Ga", "Ga", "N", "N", "Ga", "N", "N", "Al", "N", "N", "Al", "Al", "N", "Al", "N", "N", "Ga", "Ga", "N", "N", "Ga", "Ga", "Al", "N", "Al", "N", "Al", "N", "Al", "N", "Ga", "N", "Ga", "N", "Ga", "N", "Ga", "N", "Al", "N", "Al", "N", "Al", "N", "Al", "N", "Ga", "N", "Ga", "N", "Ga", "N", "Ga", "N", "Al", "N", "Al", "N", "Al", "N", "Al", "N", "Ga", "N", "Ga", "N", "Ga", "N", "Ga", "N", "Al", "N", "Al", "N", "Al", "N", "Al", "N", "Ga", "N", "Ga", "N", "Ga", "N", "Ga", "N", "Al", "N", "Al", "N", "Al", "N", "Al", "N", "Ga", "N", "Ga", "N", "Ga", "N", "Ga", "N", "Al", "Al", "Al", "N", "Al", "N", "N", "N", "Ga", "N", "Ga", "N", "Ga", "N", "Ga", "N", "N", "N", "Al", "Al", "N", "Al", "Al", "N", "N", "N", "Ga", "Ga", "N", "Ga", "N", "Ga", "Ni", "Zn", "Zn", "Zn", "Zn", "Zn", "Zn", "Zn", "Zn", "Zn", "Zn", "Zn", "Zn", "Ni", "Ni", "Ni", "Ni", "Ni", "Ni", "Ni", "Zn", "Ni", "Zn", "Ni", "Zn", "Ni", "Zn", "Ni", "Zn", "Ni", "Zn", "Ni", "Zn", "Ni", "Zn", "Ni", "Zn", "Ni", "Zn", "Ni", "Zn", "Ni", "Zn", "Ni", "Zn", "Ni", "Zn", "Ni", "Zn", "Ni", "Zn", "Ni", "Zn", "Ni", "Zn"], "cartesian_positions_angstrom": [[-4.474, 0.601, -15.781], [-2.379, 4.39, -15.734], [-10.744, 4.401, -15.645], [-6.57, 4.401, -15.709], [-2.363, 1.89, -15.725], [-6.551, 1.877, -15.719], [-0.285, 0.594, -15.666], [-8.67, 0.615, -15.66], [-4.461, 3.126, -15.717], [-10.744, 1.865, -15.606], [-8.627, 3.1, -15.54], [-0.269, 3.117, -15.569], [-2.907, 0.607, -13.738], [-4.925, 4.44, -13.706], [-9.079, 4.446, -13.619], [-7.023, 0.617, -13.679], [-0.874, 4.436, -13.632], [-11.27, 0.553, -13.573], [-4.945, 1.835, -13.61], [-0.827, 1.799, -13.475], [-6.934, 3.144, -13.323], [-2.936, 3.118, -13.343], [-9.109, 1.874, -13.308], [-11.342, 3.129, -13.18], [-6.335, 3.221, -11.417], [-9.451, 3.199, -11.353], [-3.113, 3.23, -11.392], [-12.52, 3.24, -11.346], [-3.102, 5.107, -11.379], [-6.35, 5.101, -11.362], [-12.507, 5.118, -11.247], [-9.485, 5.071, -11.189], [-4.721, 2.556, -10.558], [-4.726, 0.587, -10.504], [-7.865, 2.545, -10.47], [-1.551, 2.56, -10.5], [-1.54, 0.6, -10.433], [-7.887, 0.588, -10.398], [-10.991, 2.551, -10.383], [-10.999, 0.608, -10.303], [-4.72, 3.205, -8.702], [-4.716, 5.103, -8.666], [-7.859, 3.205, -8.634], [-1.566, 3.21, -8.656], [-1.571, 5.104, -8.617], [-7.856, 5.097, -8.588], [-11.002, 3.214, -8.574], [-11.009, 5.099, -8.522], [-3.153, 0.582, -7.739], [-6.273, 0.581, -7.726], [-3.152, 2.55, -7.756], [-6.273, 2.546, -7.742], [-0.015, 0.585, -7.686], [-9.42, 0.582, -7.679], [-0.015, 2.545, -7.707], [-9.417, 2.541, -7.698], [-6.285, 0.008, -5.903], [-6.288, 3.208, -5.92], [-3.149, 0.009, -5.911], [-3.147, 3.207, -5.928], [-12.588, 0.006, -5.88], [-12.584, 3.212, -5.897], [-9.431, 0.005, -5.876], [-9.433, 3.213, -5.892], [-7.864, 2.55, -4.994], [-7.864, 0.584, -4.994], [-4.718, 2.55, -4.994], [-4.718, 0.584, -4.994], [-1.573, 2.55, -4.994], [-1.573, 0.584, -4.994], [-11.009, 2.55, -4.994], [-11.009, 0.584, -4.994], [-4.718, 0.012, -3.178], [-4.718, 3.217, -3.178], [-1.573, 0.012, -3.178], [-1.573, 3.217, -3.178], [-11.009, 0.012, -3.178], [-11.009, 3.217, -3.178], [-7.864, 0.012, -3.178], [-7.864, 3.217, -3.178], [-6.291, 2.55, -2.27], [-6.291, 0.584, -2.27], [-3.145, 2.55, -2.27], [-3.145, 0.584, -2.27], [-12.582, 2.55, -2.27], [-12.582, 0.584, -2.27], [-9.436, 2.55, -2.27], [-9.436, 0.584, -2.27], [-3.145, 0.012, -0.454], [-3.145, 3.217, -0.454], [-12.582, 0.012, -0.454], [-12.582, 3.217, -0.454], [-9.436, 0.012, -0.454], [-9.436, 3.217, -0.454], [-6.291, 0.012, -0.454], [-6.291, 3.217, -0.454], [-4.718, 2.55, 0.454], [-4.718, 0.584, 0.454], [-1.573, 2.55, 0.454], [-1.573, 0.584, 0.454], [-11.009, 2.55, 0.454], [-11.009, 0.584, 0.454], [-7.864, 2.55, 0.454], [-7.864, 0.584, 0.454], [-1.573, 0.012, 2.27], [-1.573, 3.217, 2.27], [-11.009, 0.012, 2.27], [-11.009, 3.217, 2.27], [-7.864, 0.012, 2.27], [-7.864, 3.217, 2.27], [-4.718, 0.012, 2.27], [-4.718, 3.217, 2.27], [-3.145, 2.55, 3.178], [-3.145, 0.584, 3.178], [-12.582, 2.55, 3.178], [-12.582, 0.584, 3.178], [-9.436, 2.55, 3.178], [-9.436, 0.584, 3.178], [-6.291, 2.55, 3.178], [-6.291, 0.584, 3.178], [-12.582, 0.012, 4.994], [-12.582, 3.217, 4.994], [-9.436, 0.012, 4.994], [-9.436, 3.217, 4.994], [-6.291, 0.012, 4.994], [-6.291, 3.217, 4.994], [-3.145, 0.012, 4.994], [-3.145, 3.217, 4.994], [-1.573, 2.55, 5.897], [-1.573, 0.588, 5.903], [-11.009, 2.548, 5.883], [-11.009, 0.59, 5.889], [-7.863, 2.551, 5.897], [-7.863, 0.589, 5.902], [-4.718, 2.553, 5.907], [-4.718, 0.588, 5.911], [-11.01, 5.111, 7.698], [-7.863, 5.113, 7.719], [-1.572, 5.113, 7.721], [-11.008, 3.221, 7.688], [-4.716, 5.116, 7.734], [-7.861, 3.218, 7.715], [-1.573, 3.218, 7.714], [-4.716, 3.218, 7.736], [-12.568, 2.547, 8.591], [-9.446, 0.594, 8.603], [-9.448, 2.548, 8.592], [-12.572, 0.593, 8.608], [-6.297, 2.548, 8.624], [-6.295, 0.591, 8.638], [-3.136, 2.548, 8.625], [-3.139, 0.59, 8.642], [-9.467, 3.239, 10.394], [-12.548, 3.239, 10.39], [-9.463, 5.13, 10.426], [-12.556, 5.13, 10.434], [-6.309, 3.24, 10.457], [-6.304, 5.128, 10.475], [-3.13, 5.126, 10.481], [-3.119, 3.238, 10.457], [-4.719, 0.622, 11.301], [-7.894, 0.629, 11.28], [-1.532, 2.557, 11.294], [-7.895, 2.558, 11.29], [-1.542, 0.626, 11.295], [-4.713, 2.572, 11.326], [-11.007, 0.628, 11.359], [-11.012, 2.603, 11.425], [-10.987, 4.663, 13.036], [-8.508, 0.607, 13.194], [-0.973, 0.629, 13.226], [-4.734, 0.608, 13.293], [-0.393, 3.206, 13.452], [-9.08, 3.18, 13.435], [-4.74, 3.192, 13.62], [-2.628, 3.222, 15.326], [-11.03, 3.239, 15.217], [-11.028, 0.708, 15.225], [-2.665, 0.664, 15.324], [-6.844, 3.215, 15.292], [-6.802, 0.659, 15.286], [-8.912, 4.546, 15.363], [-0.531, 4.559, 15.39], [-0.561, 1.894, 15.421], [-8.884, 1.88, 15.396], [-4.726, 4.535, 15.495], [-4.732, 1.888, 15.534], [-3.061, 4.496, 17.493], [-5.178, 0.662, 17.606], [-11.441, 4.504, 17.389], [-0.978, 0.67, 17.517], [-7.256, 4.496, 17.416], [-9.366, 0.671, 17.474], [-3.055, 1.946, 17.481], [-5.172, 3.224, 17.543], [-11.44, 1.953, 17.362], [-0.965, 3.229, 17.452], [-7.242, 1.94, 17.421], [-9.357, 3.221, 17.41], [-1.414, 4.484, 19.59], [-3.504, 0.675, 19.603], [-9.797, 4.487, 19.531], [-11.889, 0.678, 19.508], [-5.619, 4.486, 19.659], [-7.695, 0.671, 19.527], [-1.414, 1.963, 19.587], [-3.513, 3.219, 19.599], [-9.797, 1.959, 19.525], [-11.889, 3.222, 19.496], [-5.615, 1.955, 19.647], [-7.696, 3.222, 19.516], [-12.363, 4.493, 21.604], [-1.877, 0.678, 21.685], [-8.165, 4.495, 21.619], [-10.259, 0.679, 21.602], [-3.983, 4.498, 21.697], [-6.079, 0.681, 21.724], [-12.359, 1.952, 21.614], [-1.889, 3.215, 21.719], [-8.163, 1.949, 21.605], [-10.264, 3.218, 21.62], [-3.973, 1.94, 21.727], [-6.082, 3.21, 21.741]]}}], "notes_on_the_results": {"notes": ["the search could add or remove atoms at the chemical potentials given, as if from a reservoir, and the interface energy includes what that gained; had the two crystals been their only source, with pure elements left over or the alloy's proportions shifted, the same cells would give 2.25 J/m², or less if those elements reacted in turn"]}, "run_times": ["structure search with the learned potential PET-MAD, 4 runs (108 to 223 atoms): 503 to 2,301 s each on 16 vCPUs (AMD EPYC).", "r²SCAN relaxation in our DFT code, 4 runs (108 to 223 atoms): 313 to 679 s each on 16 vCPUs (Intel Xeon).", "r²SCAN single point in our DFT code (171 atoms): 2,576 s on 16 vCPUs (Intel Xeon).", "r²SCAN single point in our DFT code, 3 runs (108 to 223 atoms): 203 to 293 s each on 16 vCPUs (Intel Xeon)."]}